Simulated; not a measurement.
{"subject": "Segregation of N as an interstitial to the coincidence interface of B20 CoSi(001) with O-terminated α-quartz SiO2(0001)", "series": ["Guests as interstitials at the coincidence interface of B20 CoSi(001) with O-terminated α-quartz SiO2(0001), in which the guest changes", "N as an interstitial at the interfaces of CoSi (B20), in which the other material or the faces that meet changes"], "method": "Plane-wave PAW r²SCAN, at a cutoff of 540 eV, with no spin–orbit coupling, zero-point energy or entropy. The periodic cell has 281 sites and one guest for every 1.54 nm² of the interface, 8.8 Å from its images. Its size is fixed, and its second interface, whose atoms are held, is 11.4 Å away across the CoSi. The learned potential PET-MAD proposed forms at the interface from 66 starts. r²SCAN relaxed 7 of those forms, mostly the likeliest to be lowest. The perfect crystal, in a cell of 128 sites, was searched likewise. One of the forms at the interface came instead from our search for this guest's hops. The potential also started the guest on the host's sites, with that atom pushed into a hole or onto the face, and in further holes. Forms that DFT found lower from those are included. Throughout, the perfect crystal included, the guest is an added atom. It may prefer another sort of site, which isn't compared here. A guest beside a vacancy wasn't tried, and a large one may lie lower there. Nor was it tried on the sites of the SiO2 or inside that, where it may lie lower. Relaxations ran to 0.015 eV/Å, looser than the program's default, on 3 k-points with a Gaussian smearing of 0.25 eV. Each energy is a single point on 18 k-points, at a smearing of 0.15 eV, with a search for lower electronic states, extrapolated to no smearing. In those the program solves a few k-points and interpolates to the rest, which isn't its default, and the search's trials take a coarser mesh. The other cells' meshes are about as dense. The other methods are such single points on r²SCAN's lowest structures, scaled to their own volume of CoSi: PBEsol (510 eV, lengths × 1.0007) and RPBE (510 eV, lengths × 1.0174). Neighbours are an element's atoms up to 1.25 times as far as its nearest. A segregation energy is a form's energy less that of the guest's lowest form in the perfect crystal, so a negative one means that the interface binds it. Whether the guest would dissolve or precipitate isn't tested.", "known_errors": "In our tests on 6 cases at interfaces, twice the area moved the lowest segregation energy by 0.04 eV on average (8% of the mean size, and at most 0.11 eV), and the change in the work of separation by 0.07 eV on average (8% of the mean size, and at most 0.18 eV). Harder searches on other potentials found a form over 0.05 eV lower, in the bulk or at the interface, in none of 20 random cases, and on the faces in 4 of 20. None of those tests had a compound wire or SiO2. An added guest in a conducting compound has many forms. ", "lab_check": "Too few measurements could be compared to pass or fail our segregation energies at interfaces. Against the only one, a loosely measured enthalpy at Al's interface with Al₂O₃, r²SCAN bound the guest too weakly, by 57% of the measured size.", "clean_interface": {"method": "r²SCAN", "surface_cells_of_wire_and_partner": [8, 7], "angle_between_their_shortest_lattice_vectors_deg": 0.0, "wire_strain_percent": 0, "partner_principal_strains_percent": [2.9, 1.8], "wire_thickness_A": 11.4, "partner_thickness_A": 11.0, "wire_atoms_in_a_full_layer": 32, "wire_atoms_added_at_the_interface": 2, "wires_outer_layers": [{"atoms": 34, "spacing_from_the_partners_first_layer_A": 1.99}], "pairs_across_the_interface": {"Co-O": {"shortest_A": 1.89, "within_2.3_A": {"pairs_per_nm2": 2.6, "mean_A": 2.13}}, "Co-Si": {"shortest_A": 3.05}, "Si-O": {"shortest_A": 1.63, "within_2.12_A": {"pairs_per_nm2": 9.1, "mean_A": 1.69}}, "Si-Si": {"shortest_A": 2.9}}, "work_of_separation_J_m2": 4.88, "parted_face": "The faces keep the interface's own arrangement or number of atoms, so they aren't both perfect.", "work_of_adhesion_against_a_perfect_face_J_m2": 4.32, "work_of_parting_one_layer_within_the_wire_J_m2": 3.19, "bonds_that_the_partners_bare_face_formed_A": {"O-O": [1.45, 1.45, 1.46, 1.61]}, "partner": "Every layer of it has distorted, by 0.24 to 0.76 Å.", "doubts": ["Some of these results are doubtful; see the notes after them."], "found_by": "learned potentials' searches over translations and the number of the wire's formula units, with the lowest forms relaxed in r²SCAN. The orientation and termination were chosen, and the interface was kept sharp.", "antisites": "The clean interface already has Si on a site of the crystal's Co (0.2 Å from the plane) and Co on a site of the crystal's Si (1.7 Å from the plane). Sites here are named by their atoms in the clean cell. So a guest or vacancy in such an atom's place is really on the other sublattice, and its binding includes that antisite's removal, while the other element in its place restores the crystal's order.", "notes_on_the_results": {"doubts": ["It has an electronic state 2.21 eV a cell below the one in which it was relaxed."]}}, "doubts": ["Some of these results are doubtful; see the notes after them."], "in_the_perfect_crystal": [{"form": "interstitial", "r²SCAN": {"nearest_site_of_the_clean_cell_A": 1.31, "guest_to_neighbours_A": {"Si": [1.69, 1.7], "Co": [1.8, 1.98, 2.07]}, "guest_Voronoi_volume_A3": 7.5, "largest_move_of_the_host_A": 0.4, "guest_Bader_charge_e": -2.02, "guest_Hirshfeld_moment_muB": 0.01}, "PBEsol": {"guest_Hirshfeld_moment_muB": 0.0}, "RPBE": {"guest_Hirshfeld_moment_muB": 0.0}}], "at_the_interface": [{"form": "interstitial, 0.5 Å from the plane", "such_places_per_nm2": 0.65, "r²SCAN": {"nearest_site_of_the_clean_cell_A": 1.37, "guest_to_neighbours_A": {"Si": [1.72, 1.73], "Co": [1.92, 2.2]}, "guest_Voronoi_volume_A3": 11.7, "largest_move_of_the_host_A": 0.94, "guest_Bader_charge_e": -2.06, "guest_Hirshfeld_moment_muB": 0.02, "segregation_energy_eV": -3.94}}, {"form": "interstitial, 1.2 Å from the plane", "such_places_per_nm2": 0.65, "r²SCAN": {"nearest_site_of_the_clean_cell_A": 1.42, "guest_to_neighbours_A": {"Si": [1.75], "Co": [1.85, 1.91, 1.95, 1.99]}, "guest_Voronoi_volume_A3": 9.0, "largest_move_of_the_host_A": 0.48, "guest_Bader_charge_e": -1.66, "guest_Hirshfeld_moment_muB": 0.08, "segregation_energy_eV": -3.45}}, {"form": "interstitial, 0.2 Å from the plane", "such_places_per_nm2": 0.65, "r²SCAN": {"nearest_site_of_the_clean_cell_A": 1.82, "guest_to_neighbours_A": {"Si": [1.74], "Co": [1.9, 1.91, 1.91]}, "guest_Voronoi_volume_A3": 11.5, "largest_move_of_the_host_A": 0.29, "guest_Bader_charge_e": -1.58, "guest_Hirshfeld_moment_muB": 0.07, "segregation_energy_eV": -3.38}}, {"form": "interstitial, 0.6 Å from the plane", "such_places_per_nm2": 0.65, "r²SCAN": {"nearest_site_of_the_clean_cell_A": 1.66, "guest_to_neighbours_A": {"Si": [1.74, 1.75], "Co": [1.91, 2.03]}, "guest_Voronoi_volume_A3": 11.2, "largest_move_of_the_host_A": 0.47, "guest_Bader_charge_e": -1.98, "guest_Hirshfeld_moment_muB": 0.01, "segregation_energy_eV": -3.19}}, {"form": "interstitial, 0.2 Å from the plane", "such_places_per_nm2": 0.65, "r²SCAN": {"nearest_site_of_the_clean_cell_A": 1.56, "guest_to_neighbours_A": {"Si": [1.71, 1.73], "Co": [1.93, 1.95]}, "guest_Voronoi_volume_A3": 12.1, "largest_move_of_the_host_A": 0.65, "guest_Bader_charge_e": -1.95, "guest_Hirshfeld_moment_muB": 0.02, "segregation_energy_eV": -3.14}}, {"form": "interstitial, 1.2 Å from the plane", "such_places_per_nm2": 0.65, "r²SCAN": {"nearest_site_of_the_clean_cell_A": 1.06, "guest_to_neighbours_A": {"Si": [1.71], "Co": [1.83, 1.9, 2.0]}, "guest_Voronoi_volume_A3": 10.5, "largest_move_of_the_host_A": 0.73, "guest_Bader_charge_e": -1.59, "guest_Hirshfeld_moment_muB": 0.05, "segregation_energy_eV": -2.93}}], "lowest_form": {"segregation_energy_eV": {"r²SCAN": -3.94}, "agreement": "In r²SCAN the interface binds the guest."}, "cohesion": {"method": "The cell is parted between its two materials by 13 Å of vacuum, with a dipole correction, and relaxed. The change in the work of separation is the guest's energy on the faces less that in its lowest form at the interface (Rice and Wang's measure), so a positive one strengthens it and a negative one embrittles it. This is ideal brittle parting, with no plasticity, and it matters only as far as the guest gathers there. r²SCAN relaxed 7 of the potential's forms on the faces. The two materials stay joined at the cell's second interface.", "lab_check": "This sort missed its lab check, of the sign of a guest's effect on adhesion. With the guest in the lowest form that counted on either face, r²SCAN (in some cases r²SCAN+rVV10) had the right sign in 12 of 13 cases where it lowers a measured adhesion, and in 6 of 11 where it raises one (3 of 11 before we found values on oxides' faces unsound, and stopped counting them). With the guest kept on the wire's face those were 9 of 13 and 9 of 11. Most of the measurements are loose, and a bare face can be far more reactive than a real one.", "doubts": ["The bare oxygen-rich face is far more reactive than a real one, and the lowest way of pairing its oxygens wasn't searched for.", "Some of these results are doubtful; see the notes after them."], "with_the_guest_on_the_face_of_the_wire": {"form": "added, 0.6 Å beneath the outermost plane of the face of CoSi, though open to the vacuum", "r²SCAN": {"guest_to_neighbours_A": {"Si": [1.74, 1.8, 1.8]}, "largest_move_of_the_host_A": 0.23, "guest_Bader_charge_e": -2.34, "guest_Hirshfeld_moment_muB": 0.01, "change_in_work_function_eV": 0.06, "segregation_energy_eV": -3.8}, "PBEsol": {"guest_Hirshfeld_moment_muB": 0.01}, "RPBE": {"guest_Hirshfeld_moment_muB": 0.0}, "change_in_work_of_separation_eV_per_guest": {"r²SCAN": 0.13}, "at_this_coverage": {"r²SCAN": {"J_m2": 0.01, "percent_of_the_clean_work": 0.3}}, "agreement": "In r²SCAN it raises the work of this parting, which may not be the easiest."}, "with_the_guest_on_the_face_of_the_other_material": "No value is given. That parting may be the easier one.", "notes_on_the_results": {"doubts": ["Relaxed again without the guest, the host of the form on the CoSi ends in another form, 0.70 eV below the clean parted cell in r²SCAN. The guest's energies there count from that host. If it takes that form only once the guest has gone, they're too high by as much.", "In r²SCAN, PBEsol and RPBE, on the faces, the cell without the guest is magnetic, and the guest can change its moments.", "The clean CoSi parts more easily within itself, so this isn't where the joint would break, and its own atoms may also gain by staying on the other face.", "So its faces are metastable, and the value of a guest that disturbs them is unsure by up to about 1.7 eV."]}}, "structure": {"about": "The lowest form at the interface, relaxed in r²SCAN, in Å, from the guest outwards. The interface is normal to z.", "cell": [[8.764, 0.0, 0.0], [-4.382, 17.529, 0.0], [0.449, 0.479, 22.386]], "atoms": "N 0.00 0.00 0.00; Si 1.01 1.19 0.73; Si -1.18 -1.24 -0.22; Co 1.27 -0.46 -1.36; Co -1.62 1.41 -0.47; O -0.31 2.16 1.26; O -1.53 -1.83 1.31; O 1.76 0.85 2.15; Co 2.54 1.66 -0.83; Si -1.61 0.54 -2.70; Co -0.86 -1.74 -2.59; Co 1.26 -2.75 -1.26; Co -3.01 -0.65 -1.44; Si 3.52 -0.46 -0.46; O 0.21 -1.56 3.27; Si -0.77 -2.59 2.52; Co 0.47 0.46 -3.66; Si -0.67 3.67 -0.78; O 3.57 -0.83 1.15; Si -1.08 2.59 2.64; Si 2.71 0.58 -2.78; Co -0.80 2.68 -2.76; Co -0.85 -3.73 -0.87; Si 3.13 0.02 2.46; Si 1.30 -1.67 -3.41; O -1.82 1.34 3.35; Si 1.22 -3.87 0.67; Co 1.44 3.66 -1.49; O 0.08 -3.80 1.85; Si -3.91 1.44 -1.21; Si -3.30 -2.87 -1.16; Co 3.51 -1.69 -2.44; Si 1.35 2.69 -3.52; O 2.78 -1.00 3.67; O -2.24 3.61 2.15; Si 1.39 -1.41 4.38; O 2.57 -3.79 1.62; Co -2.99 3.58 -1.39; O -0.05 3.33 3.60; Si -3.11 -1.64 -3.48; Si -0.91 -0.84 -4.88; Si -2.86 4.15 0.75; O -1.74 -3.28 3.59; Si -1.79 -3.92 -2.88; Co 3.51 -3.83 -0.80; Si -3.25 1.04 4.06; Co 0.41 -3.90 -3.58; Co -1.72 1.39 -4.89; Co -3.95 0.49 -3.62; O -4.42 0.99 2.94; Si -3.03 2.71 -3.59; Si 2.55 -3.93 -2.78; O 0.93 -0.27 5.43; Co 1.23 -5.29 -1.08; O 2.54 3.97 3.26; O -3.17 -0.41 4.76; Si 1.39 3.56 4.30; Co 2.63 1.42 -4.93; O 1.82 2.20 5.04; Si -1.70 4.90 -2.78; Co -1.75 5.65 -0.49; Si 0.57 5.76 -1.38; Si 0.50 1.36 -5.78; Co -1.78 -2.95 -4.88; Co 1.39 -0.76 -5.78; O 1.67 -2.83 5.09; Si 3.50 -0.84 -4.87; Co 0.45 4.84 -3.66; Si -1.19 -6.00 -0.34; O -4.54 3.96 1.20; Si -0.87 3.54 -4.97; Co -3.08 -5.20 -1.36; Co 2.60 -2.94 -4.85; Si 2.72 4.94 -2.79; O 2.34 5.77 1.27; Si 1.25 1.15 6.13; Si -5.22 3.71 -0.52; Si 3.41 -4.79 2.59; Co -5.13 2.75 -2.77; Si 0.48 -3.01 -5.68; Co 2.70 5.94 -0.60; Si -3.03 -3.90 4.31; Co -3.03 -0.76 -5.80; O -3.54 2.20 5.15; Co -0.93 -6.03 -2.71; O -1.55 -6.39 1.23; O 4.52 -3.87 3.27; O -0.11 1.75 6.76; Si 3.84 -5.85 0.01; Co 1.39 3.59 -5.87; Si -3.41 -1.42 6.00; Si -3.86 1.36 -5.76; Co 4.76 -3.85 -3.54; Si 1.25 -6.09 -3.37; Si -3.91 5.76 -1.28; O -0.71 7.02 0.86; O 2.51 -5.55 3.68; O -3.44 -2.97 5.55; Co -3.90 4.86 -3.64; Si -0.91 -5.22 -4.92; O 1.16 4.76 5.35; Co -0.80 -1.69 -7.02; O 0.11 -6.56 3.24; O -1.77 6.34 3.23; Si 1.08 -3.86 6.19; O 4.09 -5.91 1.64; Si -1.71 0.55 -7.17; O -2.13 -1.26 6.97; O -2.92 4.77 4.96; Co -3.00 3.59 -5.84; Co 3.50 -6.07 -2.71; O -0.23 -3.19 6.83; Co -0.85 7.02 -2.67; O 0.64 -5.24 5.47; Co 0.31 -7.51 -1.26; Co -0.81 2.67 -7.11; Si 2.69 0.54 -7.16; O 2.38 0.95 7.26; Si -3.31 3.57 5.97; Si 1.23 -6.26 4.35; Si -5.48 4.97 2.24; O -2.77 -5.41 4.82; Co -1.75 5.78 -4.92; Si -0.94 -7.39 2.34; O 3.93 -1.16 6.70; O -4.35 5.83 3.01; Co 1.36 -5.18 -5.78; Si 3.48 -5.19 -4.89; Si -3.14 6.07 4.05; Co 2.60 -7.51 -0.70; Si -1.14 7.54 2.36; Co 0.44 0.54 -7.98; Si -0.73 7.99 -0.57; Co 2.63 5.77 -4.95; Si -5.24 3.57 -4.98; Si 1.30 7.09 -3.62; Si 4.85 -3.02 -5.70; Co 3.57 -1.69 -7.03; O -2.09 3.44 7.01; Si -1.06 -2.17 7.77; Si 0.49 5.72 -5.79; Si 1.32 -1.63 -7.92; Si -1.73 -3.84 -7.08; Co 1.38 8.00 -1.56; Si -0.99 2.59 7.82; Co -3.05 -5.16 -5.79; Si -3.05 7.07 -3.57; O -0.04 -1.10 8.42; Si 2.67 -3.84 -7.10; Co -2.99 7.87 -1.36; Si 3.38 -0.17 7.87; Si 1.29 2.73 -8.05; Si 1.26 -8.52 0.73; Si -3.09 -1.62 -7.94; O 2.24 -4.17 7.28; O -0.21 -8.59 1.52; Si 1.39 6.22 5.98; Si -1.62 -8.18 -2.69; O 0.10 8.19 3.14; Co 0.42 -3.85 -7.88; Si -1.70 4.93 -7.18; O 1.86 7.29 4.85; Co -3.93 0.53 -8.03; O -2.00 -8.12 3.28; Si 5.65 -6.04 -3.52; Co -1.77 -7.37 -4.88; Si -3.88 5.73 -5.78; Si -3.04 2.76 -8.04; Si 4.87 -7.48 -1.32; O -4.69 3.94 6.73; Si 2.62 -8.27 -2.76; Si 2.68 4.92 -7.20; Co 0.45 -8.35 -3.66; O -1.70 1.60 8.85; Co 2.57 -7.33 -4.86; Co -5.16 2.67 -7.09; Co -5.20 7.04 -2.79; O -2.25 8.67 2.09; O 1.68 -7.64 5.04; O -0.01 3.62 8.61; O -4.06 0.53 8.42; Co -0.82 -6.10 -7.06; Si -0.88 -0.89 -9.29; Si -0.90 7.91 -4.95; O 2.55 -0.99 8.98; Co 0.43 4.88 -8.02; Si 0.46 -7.42 -5.75; O -0.01 6.71 6.61; O -1.86 -3.12 8.79; O -3.50 7.35 4.96; Co -1.69 1.40 -9.34; Si -5.27 8.04 -0.71; Si 1.28 8.62 4.13; Co 2.68 1.43 -9.21; O 2.54 6.09 7.11; Si 1.05 -1.00 9.61; Co -1.74 -2.96 -9.14; O 4.11 -5.94 6.60; O -2.10 -6.63 7.04; Co 3.54 -6.09 -7.02; Si 3.40 -5.16 7.82; Co 1.34 7.97 -5.83; Co 2.67 -2.94 -9.16; Co 4.78 -3.87 -7.93; Si 1.29 -6.01 -7.93; Co -0.82 7.06 -7.09; Si -2.96 0.88 9.56; Si -0.90 3.57 -9.37; Co 1.35 -0.71 -9.95; Si 3.53 -0.83 -9.45; O 2.56 4.15 8.88; Co -3.93 4.89 -8.00; Co 4.76 -8.29 -3.62; Si 5.48 -6.46 5.94; Co -3.03 8.00 -5.84; Si 1.16 3.97 9.64; O 0.86 0.36 10.49; Si 4.87 -7.40 -5.73; Co -3.02 -0.72 -10.11; Si 0.54 -2.90 -10.21; Si -0.87 -5.11 -9.29; O 4.54 -4.36 8.60; Si -5.28 4.98 7.82; O -2.42 -0.35 10.43; Si 0.22 1.07 -10.67; Si -3.07 -3.79 9.58; Si -5.30 7.93 -4.97; Si -0.93 7.45 7.71; Si 1.28 7.11 -7.99; O -0.25 -8.50 6.61; O 5.14 -7.89 5.27; O 0.80 -2.31 10.53; O 0.09 -6.71 8.52; Si -1.00 -7.60 7.72; Co 1.34 3.71 -10.17; O -1.54 6.38 8.73; Si -3.24 8.63 5.90; O -2.12 8.28 7.01; Si -1.73 -8.22 -7.19; O -4.07 5.73 8.54; Si -3.87 1.55 -10.27; Co -1.67 5.88 -9.28; O 2.68 -6.27 8.79; Si -3.06 7.13 -8.02; Si 2.67 -8.23 -7.14; Co 2.61 5.81 -9.28; O 1.35 2.83 10.82; Co -3.03 3.77 -10.17; Co 1.33 -5.03 -10.00; Co -5.18 7.07 -7.09; Si -3.91 -2.89 -10.22; Si 3.52 -5.25 -9.40; O -3.79 1.92 10.51; Si -5.24 3.57 -9.48; Si 5.66 -6.05 -7.95; O -2.49 4.45 10.33; Co -3.02 -5.02 -9.93; Si -2.81 5.80 9.57; Co 0.41 -8.29 -8.06; Si 1.30 -6.51 9.56; O -2.39 -5.01 10.46; O 0.89 5.26 10.61; Co -1.65 -7.28 -9.36; O 4.98 -2.75 10.57; O 0.99 -5.38 10.69; O -0.02 8.51 8.51; Co 2.53 -7.35 -9.19; Si 0.50 5.99 -10.53; Si -3.97 5.83 -10.14; Si -0.87 8.02 -9.37; Co 4.81 -8.23 -7.94; Si 0.44 -7.11 -10.32; Co 1.37 8.17 -10.00; Si 1.18 8.83 9.51; O -3.24 6.97 10.70; O 1.34 7.71 10.67; O 1.27 -7.72 10.71; Si -5.25 7.94 -9.41; Co -3.00 7.97 -10.35; O 5.24 -7.27 10.23; O -6.17 8.95 8.75; Si 5.67 -6.93 -11.04"}, "notes_on_the_results": {"doubts": ["r²SCAN gives CoSi moments here that are probably that functional's error, and which have moved its values at such interfaces by up to about 30%. So the other methods are the better guide.", "A form that counts at the interface moves three or more of the host's atoms by over 0.6 Å in this narrow cell, so its energy may depend on the coverage. ", "In r²SCAN, at the interface, the cell without the guest is magnetic, which may be an artefact.", "In PBEsol and RPBE, at the interface, there's no value. Another form or spin state lies over 0.05 eV below r²SCAN's lowest there, in those methods."]}, "run_times": ["relaxations with the learned potential PET-MAD, which propose the guest's sites, 4 runs (128 to 281 atoms): 333 to 1,892 s each on 16 vCPUs (AMD EPYC, AMD EPYC 9755, Intel Xeon).", "r²SCAN relaxation, 2 runs (128 to 129 atoms): 108 to 265 s each on 8 vCPUs (AMD EPYC).", "r²SCAN single point, with a search for lower electronic states, in the DFT code, 13 runs (128 to 282 atoms): 33 to 675 s each on one H200.", "r²SCAN single point, with a search for lower electronic states, in the DFT code (129 atoms): 961 s on 16 vCPUs (AMD EPYC).", "PBEsol stresses of the perfect crystal, for its lattice, in the DFT code (8 atoms): 11 s on 16 vCPUs (AMD EPYC).", "PBEsol single point, with a search for lower electronic states, in the DFT code, 3 runs (128 to 281 atoms): 20 to 103 s each on one H200.", "RPBE stresses of the perfect crystal, for its lattice, in the DFT code (8 atoms): 11 s on 16 vCPUs (AMD EPYC).", "RPBE single point, with a search for lower electronic states, in the DFT code, 3 runs (129 to 281 atoms): 30 to 115 s each on one H200.", "RPBE single point, with a search for lower electronic states, in the DFT code, 5 runs (128 to 282 atoms): 27 to 128 s each on one H100.", "r²SCAN relaxation, 21 runs (281 to 282 atoms): 17 to 196 s each on one H200.", "r²SCAN relaxation, 2 runs (282 atoms): 580 to 696 s each on 16 vCPUs (AMD EPYC).", "r²SCAN relaxation, in which at least one calculation stopped for want of memory: 3,009 s on 16 vCPUs (AMD EPYC).", "r²SCAN relaxation, 18 runs (281 to 282 atoms): 19 to 416 s each on one H100.", "r²SCAN single point, with a search for lower electronic states, in the DFT code, 9 runs (281 to 282 atoms): 83 to 1,123 s each on one H100.", "PBEsol single point, with a search for lower electronic states, in the DFT code, 5 runs (281 to 282 atoms): 59 to 121 s each on one H100."]}